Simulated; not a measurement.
{"fragment": "Al(hfac)", "formula": "AlC5HO2F6", "abbreviations": {"hfac": "hexafluoroacetylacetonate, C5HO2F6"}, "face": "θ-CuAl₂(101)", "about": "Part of a network of reactions for the thermal atomic layer deposition of CuAl2 on itself. The slab was cut from the crystal at rev-vdW-DF2's lattice (a = 6.044, c = 4.870 Å), and is 6.3 Å thick, with its lowest 42% of atoms held and Al and Cu outermost. In rev-vdW-DF2 its surface energy is 20% above that of the lowest face that was tried, (001), at chemical potentials midway between those of the film's equilibria with its two neighbouring solids. In rev-vdW-DF2's tests of this slab with Cl, CO and an adatom, a finer k-mesh than the energies' moved an energy of adsorption by up to 0.03 eV (2.5%), a wider cell (where the site was the same) by 0.01 eV (1.1%), and more held layers by 0.11 eV (10.4%), where the percentages are of those energies' mean size. By rev-vdW-DF2's static energies this ending would take up more Al even at the film's Al-poor limit, so a lone fragment here binds to a face that would probably be partly covered. The film is taken to be this form of the crystal, though it may grow in another, or be amorphous.", "method": "Plane-wave PAW DFT. rev-vdW-DF2 made the structures and vibrations, from starts that learned potentials proposed, and r²SCAN+rVV10, optB88-vdW and RPBE are single points on those structures. optB88-vdW is close kin to rev-vdW-DF2, so their agreement shows little, and RPBE has no dispersion, so it binds large fragments too weakly. A star marks what is adsorbed. Each fragment is alone in its cell on a clean face, where a film that grows is crowded and rough. Energies are electronic, with no zero-point energy unless they say so. The slab is Al64Cu32, with its lowest 40 atoms held, in a cell of 1.88 nm² by 25 Å, with a dipole correction. Its k-mesh is 2×2 shifted for structures and 2×2 shifted for energies, which are extrapolated from a Gaussian smearing of 0.2 eV. Each energy had a search for lower electronic states. rev-vdW-DF2's also tested for a magnet, and the other methods have spin only where it found one. Free molecules and solids were relaxed in rev-vdW-DF2 too, in cells and meshes of their own, and each method has one cutoff for them and the slab. Atoms count as bonded within 1.22 times the sum of their covalent radii plus 0.1 Å, and hollows of different stacking aren't told apart. Wavenumbers are with the slab held still, so by the reduced mass the stretch of a bond to one of its atoms is too low, by up to about half where that atom is much the lighter.", "search": "The learned potential PET-MAD relaxed 112 starts, which were made by docking it at random sites. It then tried 96 changes to the lowest. Another learned potential relaxed 144 more starts. DFT relaxed 4 of the proposed structures.", "known_errors": ["Against 9 binding energies of H, O and small molecules on Ru, Rh and Ir, derived from measurements, the mean absolute error was 0.33 eV (29% of the mean size) in rev-vdW-DF2, 0.49 (43%) in r²SCAN+rVV10, 0.33 (29%) in optB88-vdW and 0.29 (25%) in RPBE. In rev-vdW-DF2, all of them were too strong. RPBE's error is mostly that of NH₃ and two alkanes, which it binds too weakly or not at all. In rev-vdW-DF2, 7 differences between them of over 0.2 eV (0.61 on average) were 25% off, and 100% had the right sign. So rev-vdW-DF2 missed our pass mark (0.2 eV and 25%, with differences under 50% off and 85% right in sign). Trends between faces are barely tested. No measured case had a halogen, a precursor or a large ligand, or was on Mo or a compound.", "In all 26 whole reactions that were checked against tabulated enthalpies (of metal halides, carbonyls and RuO₄), all four methods put the way from the gaseous precursor to the film too far uphill, by a mean 1.6 to 1.9 eV a molecule (47% to 57% of the mean size). Their spread doesn't show this error, and how it's shared among the steps is unknown.", "A random 75 early fragments were searched again, about three times as hard and from another seed. In rev-vdW-DF2 that found a state over 0.1 eV lower (3% of a mean formation energy) in 6 of them, by at most 0.8 eV. The larger ones among them had had about 50 to 65 starts on PET-MAD, where later ones have 112."], "first_starts_that_became_something_else_on_PET-MAD": {"Al(CF2C(O)CHC(CF3)O)* + F*": 15, "Al(CF2C(O)CHC(CF2)O)F2*": 3, "Al(CF2C(O)CHFC(CF3)O)*": 1, "Al(CF2C(O)CHC(CF)O)* + 3 F*": 1, "others": 6}, "formation_energy_eV": {"reaction": "Al(solid) + 2 H2O(g) + 5 CH4(g) + 6 HF(g) → Al(hfac)* + 14.5 H2(g)", "rev-vdW-DF2": 7.1, "r²SCAN+rVV10": 7.61, "optB88-vdW": 6.59, "RPBE": 10.12, "range": "3.53 eV, 45% of their mean size (1.02 eV without RPBE)", "signs": "agree"}, "in_rev-vdW-DF2": {"bonded": "Al to 2 Al and 1 Cu; C to 1 Cu; O to 1 Al", "bonds_to_the_slab_Å": {"Al1–Cu(s)": [2.42], "Al1–Al(s)": [2.71, 3.16], "C6–Cu(s)": [2.1], "O7–Al(s)": [1.86]}, "own_bonds_Å": {"Al1–O2": 1.76, "O2–C3": 1.35, "C3–C4": 1.35, "C4–C6": 1.48, "Al1–O7": 1.85, "C6–O7": 1.5, "C6–C8": 1.52, "C8–F9": 1.35, "C8–F10": 1.38, "C8–F11": 1.35, "C3–C12": 1.52, "C12–F13": 1.37, "C12–F14": 1.35, "C12–F15": 1.35}, "bader_charge_e": -0.81, "bader_charges_e": {"Al1": 1.54, "O2": -1.32, "C3": 0.59, "C4": -0.05, "C6": 0.17, "O7": -1.43, "C8": 1.7, "F9": -0.62, "F10": -0.66, "F11": -0.64, "C12": 1.73, "F13": -0.64, "F14": -0.63, "F15": -0.62}, "work_function_eV": {"clean": 4.58, "with_it": 5.05}, "d_band_centre_of_the_bonded_atoms_when_clean_eV": -3.3, "largest_move_of_a_slab_atom_Å": 0.41, "poses_and_their_eV_above_it_on_the_structures_mesh": [["Al to 2 Al and 1 Cu; C to 1 Cu; O to 1 Al", 0.0], ["Al to 2 Al and 1 Cu; O to 1 Al; C to 1 Al", 0.19], ["Al to 4 Al and 1 Cu; O to 1 Al; C to 1 Cu; C to 1 Al", 0.28], ["Al to 3 Al and 1 Cu; O to 1 Al; C to 1 Al and 1 Cu", 0.28]], "structure_Å": "Al1 0.00 0.00 1.44; O2 0.31 -0.95 2.88; C3 -0.39 -2.09 2.99; C4 -1.61 -2.35 2.46; H5 -2.04 -3.34 2.66; C6 -2.50 -1.42 1.72; O7 -1.85 -0.10 1.44; C8 -3.70 -1.10 2.60; F9 -3.37 -0.57 3.80; F10 -4.53 -0.18 2.00; F11 -4.44 -2.21 2.83; C12 0.36 -3.15 3.76; F13 1.56 -3.44 3.16; F14 -0.32 -4.32 3.86; F15 0.65 -2.73 5.02; Al(s) -0.52 -2.09 -0.88; Cu(s) 1.51 -0.67 -0.33; Al(s) 1.36 1.87 0.03; Cu(s) -3.05 -2.25 -0.14; Al(s) -2.79 0.43 -0.07"}, "run_times": ["a search for a fragment's poses with the learned potential PET-MAD (111 atoms): 1,374 s on 16 vCPUs (AMD EPYC).", "relaxations with a learned potential, and not DFT (111 atoms): 35 s on one shared H100.", "rev-vdW-DF2 relaxation of a slab, 5 runs (96 to 111 atoms): 142 to 283 s each on 16 vCPUs (AMD EPYC, Intel Xeon).", "rev-vdW-DF2 single point on a slab, with a search for lower electronic states, 3 runs (96 to 111 atoms): 40 to 248 s each on 16 vCPUs (Intel Xeon).", "r²SCAN+rVV10 single point on a slab, with a search for lower electronic states, 2 runs (96 to 111 atoms): 136 to 154 s each on 16 vCPUs (AMD EPYC, Intel Xeon).", "optB88-vdW single point on a slab, with a search for lower electronic states, 2 runs (96 to 111 atoms): 31 to 39 s each on 16 vCPUs (AMD EPYC).", "RPBE single point on a slab, with a search for lower electronic states, 2 runs (96 to 111 atoms): 27 to 37 s each on 16 vCPUs (AMD EPYC).", "rev-vdW-DF2 force constants of an adsorbate by finite differences in the DFT code, 3 runs (111 atoms): 981 to 1,398 s each on 16 vCPUs (AMD EPYC, Intel Xeon)."]}